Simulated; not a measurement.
{"formula": "CrTi3S6", "space_group": "P-31c", "property": "plasma frequency and Fermi velocity", "method": {"name": "r²SCAN", "program": "The DFT code and BoltzTraP2 26.3.1", "known_error": "In our tests on 28 metals, its plasma frequencies missed the measured ones by 13% in the median and were mostly too high, most of all in the magnets Fe and FeSn, at 1.7 and 2.6 times the measured."}, "notes": ["BoltzTraP2 interpolated the bands from 213 irreducible k-points. The sums over the Fermi surface are at 300 K, without spin–orbit coupling. The plasma frequency is Drude's, unscreened. All electrons are taken to have one mean free path λ, which isn't calculated. Correlations that make electrons heavier are left out.", "These are the figures of the magnetic order that is given, and can change much with that order.", "The remaining notes are on the crystal's structure and ground state.", "Without a U, r²SCAN can turn an insulating sulfide or selenide with moments into a metal, as r²SCAN did GaV₄S₈ in our tests, though most such metals had no gap in HSE06 either.", "r²SCAN can give a metal moments that are too large, or that the real one lacks, and can choose the wrong order."], "values": {"plasma_frequency_eV": 2.01, "rms_fermi_velocity_1e5_m_per_s": 2.64, "resistivity_times_mean_free_path_1e-16_ohm_m2": 33.4, "lowest_plasma_frequency_eV": 0.93, "highest_plasma_frequency_eV": 2.37, "resistivity_times_mean_free_path_along_best_axis_1e-16_ohm_m2": 24.4, "resistivity_times_mean_free_path_along_worst_axis_1e-16_ohm_m2": 126}, "structure": {"cell": {"a": 5.915, "c": 11.682}, "sites": [["Cr", "2c", "1/3", "2/3", 0.25], ["Ti", "2b", 0, 0, 0], ["Ti", "4f", "1/3", "2/3", 0.508], ["S", "12i", 0.0065, 0.3362, 0.1236]], "relaxed_in": "r²SCAN", "starting_structure": "a calculated one from the Open Quantum Materials Database"}, "ground_state": {"method": "r²SCAN", "program": "dft", "energy_above_hull_meV_per_atom": 2, "magnetic_order": "antiferromagnetic"}, "notes_on_the_results": {"notes": ["The plasma frequency is 2.37 eV in the ab plane and 0.93 along c, with a root mean square of 2.01. On their own k-mesh, these sums have 0.39 states per eV and atom at the Fermi level.", "The resistivity times λ is 24.4 × 10⁻¹⁶ Ω m² in the ab plane and 126 along c, with a harmonic mean of 33.4."]}, "run_times": {"this_property": ["r²SCAN single point with band energies, 5 runs (20 atoms, 324 k-points, spin-polarised): from 35 s (bands at 35 k-points) to 2.4 min (bands at 320 k-points) on 16 vCPUs, summing to 8.0 min.", "BoltzTraP2, band interpolation and Boltzmann transport, 3 runs (20 atoms, 14 bands): from 3 s (35 irreducible k-points) to 5 s (213 irreducible k-points) on 4 vCPUs (Intel Xeon), summing to 12 s.", "Together these used 2.1 vCPU-hours."]}}